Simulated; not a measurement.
{"formula": "Ag2PdO2", "space_group": "Immm", "property": "infrared spectrum", "method": {"name": "r²SCAN, from the harmonic vibrations at Γ and the Born charges", "program": "dft", "known_error": "In our tests of r²SCAN on 200 measured infrared and Raman lines of 41 crystals, half of the frequencies were within 1.6% and nine in ten within 7%, soft ones worst, but no intensity was compared with a measurement."}, "notes": ["By symmetry, the optical modes are 2Ag + 2B2g + 2B3g, seen in Raman spectra alone; and 2B1u + 2B2u + 2B3u, seen in infrared spectra alone.", "Only a few kinds of bond are examined in naming a mode's motion, so it may also stretch others.", "The lines are at their harmonic, transverse frequencies. Stability away from Γ wasn't calculated. Intensities are areas, averaged over directions and for a mole of the formula as it's written. A relative one has the largest as 100, and is null where symmetry forbids the line. Brackets give the direction of the field that is absorbed. Only the main shares of the kinetic energy are given.", "The remaining notes are on the crystal's structure and ground state.", "r²SCAN puts Cu's and Ag's filled d levels too high, so such a compound's gap is typically 0.8 to 1.5 eV too narrow, and can close."], "caution": "Some of these results are doubtful; see the notes after them.", "structure": {"cell": {"a": 3.01, "b": 4.554, "c": 9.938}, "sites": [["Ag", "4i", 0, 0, 0.3576], ["Pd", "2a", 0, 0, 0], ["O", "4j", 0.5, 0, 0.1392]], "relaxed_in": "r²SCAN", "starting_structure": "a measured one from the Crystallography Open Database"}, "values": {"infrared_active_lines": 6, "strongest_line_cm-1": null}, "ground_state": {"method": "r²SCAN", "program": "dft", "energy_above_hull_meV_per_atom": 33, "magnetic_order": "none"}, "notes_on_the_results": {"notes": ["In r²SCAN the gap is only 0.26 eV, under the 0.3 eV that we ask of an infrared spectrum. So the spectrum's numbers are only as calculated, and none but the number of lines counts as a value.", "The Born charges, as means over directions and each element's atoms, are 1.26 for Ag, 1.56 for Pd and −2.04 for O. A line's dipole needn't follow from the mean Born charges, since their principal values run from 0.92 to 1.66 for Ag, from −1.21 to 4.02 for Pd and from −2.93 to −1.06 for O."]}, "run_times": {"this_property": ["r²SCAN DFPT Γ-point phonons, permittivity and Born charges with their ground state (5 atoms, 320 k-points, further k-points of its own for the field's response): 39 s on 16 vCPUs (AMD EPYC).", "r²SCAN DFPT Γ-point phonons with their ground state (5 atoms, 1,296 k-points): 27 s on 16 vCPUs (AMD EPYC).", "Together these used 18 vCPU-minutes."]}}